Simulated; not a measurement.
{"formula": "InGaO3", "space_group": "R-3", "property": "doping limits", "method": {"name": "r²SCAN supercells of the charged native defects, at one k-point, corrected for their size, and set against HSE06's band edges", "program": "VASP 6.6.1, with our DFT code for the band edges and the permittivity, and pydefect 0.10.1 for the correction", "known_error": "Where two crystals' limits differed by 0.75 eV or more, the one with the lower value had reached the higher measured carrier density in 26 of 26 p-type pairs, mostly against three oxides, and 36 of 47 n-type ones, and in wide gaps the limits can be too hopeful by 0.7 eV or more."}, "notes": ["The limits are from vacancies of In, Ga and O; interstitial In, Ga and O; the antisites O on Ga, O on In, Ga on O, In on O, Ga on In and In on Ga. Net charges are in brackets, with any spin. With its electrons paired, each is taken at its usual charges, or, if it has none, at growing charges of both signs, up to one that is too great for it, and beyond 4 only as far as its ions' full charges lead. Unpaired electrons are tried where one of those states has a level for them. A listed state needn't be the defect's stable one anywhere in the gap, and at a high charge may include carriers that the host traps beside it. The supercell has 80 atoms, and its images lie 10.5 Å apart. There, at one mean-value k-point, away from Γ, VASP relaxed 72 defect structures with PBEsol, and then, with r²SCAN, each defect's best at each charge that it held. A relaxation stops, often at its first step in the second functional, once it is predicted to gain under 4 meV more in the first or 8 meV in the second, and that gain is counted. One that runs out of steps may have up to 50 meV left. The size correction (after Kumagai and Oba) uses a static permittivity of 12.1 to 16.2 by axis.", "A limit is the Fermi level at which the first of these native defects costs nothing, and says nothing of whether a dopant dissolves or is shallow.", "The remaining notes are on the crystal's structure and ground state.", "The gap of an oxide of Zn, Cd, In or tetravalent Sn in r²SCAN is often half the real one."], "caution": "Some of these results are doubtful; see the notes after them.", "values": {"host_band_gap_eV": 3.42, "p_type_limit_above_valence_band_eV": 1.38, "n_type_limit_below_conduction_band_eV": -1.16, "growth_for_these_limits": "the best for each doping"}, "structure": {"cell": {"a": 5.226, "c": 14.113}, "sites": [["In", "6c", 0, 0, 0.1382], ["Ga", "6c", 0, 0, 0.3504], ["O", "18f", 0.0223, 0.3797, 0.9216]], "relaxed_in": "r²SCAN", "starting_structure": "a calculated one from the Alexandria database"}, "ground_state": {"method": "r²SCAN", "program": "our DFT code", "energy_above_hull_meV_per_atom": 44, "magnetic_order": "none"}, "notes_on_the_results": {"notes": ["Aligned by the mean electrostatic potential, HSE06's valence-band top lies 0.77 eV below r²SCAN's, and its conduction-band bottom 0.21 eV above r²SCAN's, whose gap is 2.44 eV with the supercell's settings. The chemical potentials are bounded by the crystal's competing phases, calculated in our DFT code with r²SCAN at 0 K, and by O₂ at 1000 K and 1 bar, with free energies from CODATA and the NIST-JANAF tables. Any lower form of its own formula is ignored. These energies put the crystal 42 meV per atom above its competing phases of other formulas, so it is taken as level with them, which narrows the chemical potentials' range or fixes them.", "p-type limit: 1.38 eV, counted from the valence-band top into the gap. With the Fermi level there, interstitial Ga (3+) costs nothing. This is with chemical potentials, counted from the elements at 0 K, of −2.98 eV for In, −3.57 eV for Ga and −1.10 eV for O, in equilibrium with O₂ gas at 1000 K and 1 bar, solid Ga₂O₃ from the Materials Project and solid In₂O₃ from the Materials Project.", "In that growth, with the Fermi level at the valence-band top, the formation energies, in the order in which the donors would pin it, are −4.14 eV for interstitial Ga (3+), −2.21 eV for the O vacancy (2+), −2.60 eV for interstitial In (3+), −4.23 eV for Ga on O (5+), −2.55 eV for Ga on O (4+, spin 1/2), −2.63 eV for In on O (5+), −1.39 eV for In on O (4+, spin 1/2), −0.75 eV for Ga on O (3+), 0.00 eV for In on O (3+), 0.53 eV for the O vacancy (+, spin 1/2), 4.40 eV for O on In (2+, spin 1/2), 5.56 eV for O on Ga (2+, spin 1/2), 5.13 eV for O on In (+, spin 1) and 6.21 eV for O on Ga (+, spin 1). Interstitial Ga (3+) has 6 O at 1.99 Å.", "n-type limit: −1.16 eV, counted from the conduction-band bottom into the gap, and so inside the band. Only with the Fermi level there would the In vacancy (3−) cost nothing. This is with chemical potentials, counted from the elements at 0 K, of 0.00 eV for In, −0.59 eV for Ga and −3.08 eV for O, in equilibrium with elemental In, solid Ga₂O₃ from the Materials Project and solid In₂O₃ from the Materials Project.", "In that growth, with the Fermi level at the conduction-band bottom, the formation energies, in the order in which the acceptors would pin it, are 3.47 eV for the In vacancy (3−), 4.98 eV for the Ga vacancy (3−), 12.12 eV for O on Ga (5−), 4.95 eV for the In vacancy (2−, spin 1/2), 4.98 eV for interstitial O (2−), 11.21 eV for O on Ga (4−, spin 1/2), 8.74 eV for O on In (3−), 6.22 eV for the Ga vacancy (2−, spin 1/2), 10.68 eV for O on Ga (3−), 8.54 eV for O on In (2−, spin 1/2), 10.15 eV for O on Ga (2−, spin 1/2), 5.32 eV for interstitial O (−, spin 1/2), 9.76 eV for O on In (−) and 11.00 eV for O on Ga (−). Where a defect costs more at a greater charge, by these energies it never takes that charge with the Fermi level in the gap. Around the In vacancy (3−), its 6 nearest O (at first 2.11 to 2.27 Å away) move about 0.1 Å outwards.", "HSE06 often falls short in a gap this wide. DD-RSH-CAM, a hybrid whose exact exchange follows the crystal's screening in r²SCAN, puts the band edges 4.5 eV apart, by our DFT code and without spin–orbit coupling. In oxides that is often 0.5 eV or more too wide. With its edges in place of HSE06's, the same defects would give a p-type limit of 2.27 eV and an n-type limit of −0.97 eV. In our tests on four oxides and nitrides, published n-type limits lay within about 0.2 eV of DD-RSH-CAM's, and three p-type ones between the two hybrids'.", "O on Ga (3+) and O on In (3+) are left out, since each doesn't hold that charge here, and takes electrons from the valence band or from distant atoms. Interstitial Ga (+), interstitial In (+), Ga on O (+), In on O (+), O on In (5−), O on In (4−), Ga on O (−), Ga on In (2−), Ga on In (−), In on O (−), In on Ga (2−) and In on Ga (−) are left out, since each doesn't hold that charge here, and gives electrons to the conduction band or to distant atoms. Whether a defect holds a charge was tested only in PBEsol or r²SCAN, so a state that is left out might be held with the Fermi level between r²SCAN's band edge and HSE06's. The n-type limit lies beyond r²SCAN's own band edge, so such a state could pin the Fermi level sooner. Far inside a band, a charge state that wasn't calculated can form first. So may one that the defect doesn't hold at the band's edge. Such a limit can therefore be too hopeful, by up to about 1 eV.", "The remaining notes are on the crystal's structure and ground state.", "The crystal lies 44 meV per atom above another structure of this formula, a measured one (COD 4031807) in space group P6_3/mmc."]}, "run_times": {"this_property": ["Our DFT code, r²SCAN single point (10 atoms, 98 k-points): 7 s on 4 vCPUs (AMD EPYC).", "Our DFT code, HSE06 single point with band energies (10 atoms, 98 k-points, bands at 3 k-points): 50 s on 16 vCPUs (AMD EPYC).", "Our DFT code, r²SCAN single point with band energies (10 atoms, 196 k-points, bands at 4 k-points): 9 s on 4 vCPUs (AMD EPYC).", "Our DFT code, r²SCAN DFPT Γ-point phonons, permittivity and Born charges with their ground state (10 atoms, 5×5×5 k-mesh, further k-points of its own for the field's response): 31 s on 16 vCPUs (AMD EPYC).", "pydefect, finite-size charge corrections, 103 runs: 2 to 4 s each on 4 vCPUs, summing to 3.6 min.", "Our DFT code, r²SCAN DFPT permittivity and Born charges with their ground state (10 atoms, 5×5×5 k-mesh, further k-points of its own for the field's response): 16 s on 16 vCPUs (AMD EPYC).", "Our DFT code, RPA@r²SCAN dielectric matrix at one q-point with its ground state (10 atoms, 4 k-points, 999 empty bands, 150 eV screening cutoff): 11 s on 16 vCPUs (AMD EPYC).", "Our DFT code, DD-RSH-CAM single point (10 atoms, 98 k-points): 38 s on 16 vCPUs (AMD EPYC).", "Our DFT code, DD-RSH-CAM's screened stand-in single point with band energies (10 atoms, 98 k-points, bands at 3 k-points): 53 s on 16 vCPUs (AMD EPYC).", "Its runs, timed or not, include those on the perfect crystal, and any on an element, but not those behind its hull of competing phases."]}}